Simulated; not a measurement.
{"formula": "KNp4O12", "space_group": "C2/m", "property": "magnetic ground state among collinear orders", "method": {"name": "r²SCAN+U (U = 1 eV on Np)", "program": "dft", "known_error": "Our tests don't give its error for the magnetic order of a compound of Np or Pu, and it can choose the wrong order, or give one to a crystal that really has none."}, "notes": ["The moments are spins alone, and a site's is that within a sphere whose radius is about 0.4 of its atom's shortest bond.", "A label such as Np3 counts that element's sites, in the structure's order.", "The values with spin–orbit coupling rest on a further run, with no atom moved and the spins started along c. All the others leave it out. A small change in an actinide's spin doesn't show that the coupling matters little.", "The moments on neptunium are the spins alone, without the orbital moment, which opposes the spin and is usually as large or larger. The real moments on neptunium, and their order, may be quite different, or they may vanish.", "With spin–orbit coupling a gap in r²SCAN+U is usually too narrow, so it needn't be nearer the real one than the gap without.", "With a U, an order of the f orbitals can distort a crystal far more than it really does."], "caution": "Some of these results are doubtful; see the notes after them.", "values": {"magnetic_order": "antiferromagnetic", "kind_of_order_is_decided_in_this_method": true, "net_moment_μB_per_formula_unit": 0.0, "site_moments_μB": {"Np3": [0.96, -0.96], "Np1": [1.01, -1.01], "Np2": [1.63, -1.63], "O3": [0.03, -0.03], "O2": [0.08, -0.08], "O4": [0.04, -0.04]}, "with_spin_orbit": {"sizes_of_spin_moments_μB": {"Np": {"from": 0.89, "to": 1.51}}}, "without_it_on_the_same_k_points": {"sizes_of_spin_moments_μB": {"Np": {"from": 0.96, "to": 1.63}}}, "list_of_orders": [{"order": "the ground state's order (spins opposed in all of the Np3–Np3 pairs at 4.19 Å, all of the Np1–Np2 pairs at 4.19 Å, all of the Np1–Np3 pairs at 4.21 Å and none of the Np3–Np3 pairs at 5.89 Å)", "energy_meV_per_magnetic_atom": -16.8}, {"order": "spins opposed in all of the Np3–Np3 pairs at 4.19 Å, none of the Np1–Np2 pairs at 4.19 Å, all of the Np1–Np3 pairs at 4.21 Å and none of the Np3–Np3 pairs at 5.89 Å", "energy_meV_per_magnetic_atom": -14.3}, {"order": "spins opposed in all of the Np3–Np3 pairs at 4.19 Å, all of the Np1–Np2 pairs at 4.19 Å, half of the Np1–Np3 pairs at 4.21 Å and all of the Np3–Np3 pairs at 5.89 Å", "energy_meV_per_magnetic_atom": -12.8}, {"order": "parallel spins", "energy_meV_per_magnetic_atom": 0}]}, "structure": {"cell": {"a": 8.388, "b": 11.785, "c": 7.27, "beta": 124.35}, "sites": [["K", "2a", 0, 0, 0], ["Np", "2c", 0, 0, 0.5], ["Np", "2d", 0, 0.5, 0.5], ["Np", "4e", 0.25, 0.25, 0], ["O", "4g", 0, 0.2453, 0], ["O", "4i", 0.27, 0, 0.4854], ["O", "8j", 0.1092, 0.1162, 0.7334], ["O", "8j", 0.1471, 0.3679, 0.787]], "relaxed_in": "r²SCAN+U (U = 1 eV on Np)", "starting_structure": "a calculated one from the Alexandria database"}, "ground_state": {"method": "r²SCAN+U", "program": "dft", "energy_above_hull_meV_per_atom": 26}, "notes_on_the_results": {"notes": ["By their coarse meshes of k-points, the list's energies can be several meV off.", "The crystal's relaxation began in space group Im-3m with 17 atoms in the primitive cell, and didn't keep that symmetry.", "Spins are opposed in all of the Np1–Np2 pairs at 4.19 Å and in all of the Np3–Np3 pairs at 4.19 Å. The pairs that O bridges at over 140° are Np–O–Np at 4.20 Å (174 to 177°), all opposed.", "This is the lowest state found from 19 collinear starts. The list's distances and energies, per Np, are from rougher runs with fewer k-points, on the structure relaxed from parallel spins. With the full k-points, and relaxed only where that promised a gain, this state lies 16.8 meV per Np below parallel spins. Relaxing this order promised next to no gain, so its structure is the one to which the parallel start relaxed. The list leaves out further states, from −12.7 up.", "The electrons with a U may settle in several states, and this is the lowest that a search found in this cell. The orbitals with a U have less symmetry than the starting structure, and the atoms were free to follow.", "The ground state's band edges weren't searched for again with spin–orbit coupling, so its gap with that may be too wide."]}}